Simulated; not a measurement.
{"formula": "Zr11Co4Al9", "space_group": "Cmmm", "property": "magnetic ground state among collinear orders", "method": {"name": "r²SCAN", "program": "dft", "known_error": "On metals of V to Ni other than oxides and halides in our tests, it told rightly whether a magnet has a net moment or is an antiferromagnet in 82 of 96, made strong magnets' net moments 14% too large on average, and gave moments to 13 of 22 that have no magnetic order. Its competing phases and elements may have used any of our builds. Put on one zero, their energies agreed within 0.13 meV per atom in nine of ten, but about one magnetic run in fifty ended in another state."}, "notes": ["The moments are spins alone, and a site's is that within a sphere whose radius is about 0.4 of its atom's shortest bond.", "A label such as Zr5 counts that element's sites, in the structure's order.", "r²SCAN puts the magnetic metals Cr, Fe and Co too low in energy beside many of their compounds, so one that has been made can seem unstable, most of all where that element is among its competing phases.", "Plain r²SCAN's moments in the antiferromagnetic metals that we tested were about right where the measured ones are large, but 1 to 2 μB too high where those are about 2 μB or less. Plain r²SCAN also gives moments, small or large, to many metals that have no magnetic order."], "caution": "Some of these results are doubtful; see the notes after them.", "structure": {"cell": {"a": 13.315, "b": 20.121, "c": 3.227}, "sites": [["Zr", "2a", 0, 0, 0], ["Zr", "4g", 0.3131, 0, 0], ["Zr", "4i", 0, 0.1586, 0], ["Zr", "4i", 0, 0.3766, 0], ["Zr", "8p", 0.2369, 0.1738, 0], ["Co", "8q", 0.1558, 0.3977, 0.5], ["Al", "2c", 0.5, 0, 0.5], ["Al", "8q", 0.1024, 0.2663, 0.5], ["Al", "8q", 0.1483, 0.0702, 0.5]], "relaxed_in": "r²SCAN", "starting_structure": "a calculated one from the Alexandria database"}, "values": {"magnetic_order": "antiferromagnetic", "kind_of_order_is_decided_in_this_method": true, "net_moment_μB_per_formula_unit": 0.0, "site_moments_μB": {"Zr5": [0.06, -0.06], "Co": [0.97, -0.97]}, "list_of_orders": [{"order": "the ground state's order (spins opposed in all of the Co–Co pairs at 4.11 Å, all at 4.14 Å and none at 6.38 Å)", "energy_meV_per_magnetic_atom": -11.6}, {"order": "spins opposed in all of the Co–Co pairs at 4.11 Å, all at 4.14 Å and all at 6.38 Å", "energy_meV_per_magnetic_atom": -8.9}, {"order": "spins opposed in all of the Co–Co pairs at 4.11 Å, none at 4.14 Å and none at 6.38 Å", "energy_meV_per_magnetic_atom": -6.2}, {"order": "spins opposed in none of the Co–Co pairs at 4.11 Å, all at 4.14 Å and none at 6.38 Å (0.8 μB on Co)", "energy_meV_per_magnetic_atom": -3.0}, {"order": "no moments", "energy_meV_per_magnetic_atom": 0}]}, "ground_state": {"method": "r²SCAN", "program": "dft", "energy_above_hull_meV_per_atom": 30}, "notes_on_the_results": {"notes": ["By their coarse meshes of k-points, the list's energies can be several meV off.", "Spins are parallel out to 3.23 Å, and opposed in all of the Co–Co pairs at 4.12 Å and in all at 4.15 Å. The spins form (110) layers 1.2 to 5.4 Å apart, two up and two down.", "This is the lowest state found from 19 collinear starts. The list's distances and energies, per Co, are from rougher runs with fewer k-points, on the structure relaxed from parallel spins. With the two compared states relaxed and with the full k-points, this state lies 29 meV per Co below the state without moments. The list leaves out further states, from −1.2 up.", "This order ends lower than in the list, after a relaxation that shifts atoms by up to 0.04 Å."]}}